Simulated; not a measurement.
{"formula": "Fr2MnI6", "space_group": "Fm-3m", "property": "Bader charges", "method": {"name": "r²SCAN+U+rVV10 (U = 1.7 eV on Mn), with Bader's analysis of the density", "program": "our DFT code", "known_error": "In our tests on over 100 crystals, our DFT code's and VASP's mean charges of an element differed by 0.01 e in the median, and by about 0.3 e at most, in perchlorates, where our DFT code's match a calculation with all the electrons."}, "notes": ["A Bader charge is not an oxidation state: in a salt it's usually smaller, and in an alloy it also counts how the atoms share the space.", "Our own script averages the atoms' charges, and gives any maximum of the density on a bond between two like atoms of a non-metal or metalloid to those atoms.", "Electrons between the atoms, as in an electride, count as an atom's unless the density has a maximum there.", "The values leave out spin–orbit coupling.", "The remaining notes are on the crystal's structure and ground state.", "Nearly all the compounds of Fr from which the hull is built are copies of like elements' compounds, so a missing competing phase is likelier than usual.", "r²SCAN+U+rVV10 can choose the wrong magnetic order, or give one to a crystal that really has none."], "caution": "The crystal's structure or ground state is in some doubt; see the notes after the results.", "values": {"mean_charges_e": {"Fr": 0.83, "Mn": 1.19, "I": -0.47}, "mean_basin_volumes_Å3": {"Fr": 41.5, "Mn": 12.2, "I": 46.0}}, "structure": {"cell": {"a": 11.406}, "sites": [["Fr", "8c", 0.25, 0.25, 0.25], ["Mn", "4a", 0, 0, 0], ["I", "24e", 0.2439, 0, 0]], "relaxed_in": "r²SCAN+U+rVV10 (U = 1.7 eV on Mn)", "starting_structure": "a guess, made by putting other elements into another crystal's structure, with its cell estimated from like compounds, by learned potentials and a fit to DFT's volumes"}, "ground_state": {"method": "r²SCAN+U+rVV10", "program": "our DFT code", "energy_above_hull_meV_per_atom": 74, "magnetic_order": "ferromagnetic", "kind_of_order_is_decided_in_this_method": false}, "notes_on_the_results": {"notes": ["The remaining notes are on the crystal's structure and ground state.", "The magnetic order is undecided, since the orders that were compared may have ended in different structures or states.", "The crystal comes out as a metal with its U, which suits insulators: a U favours moments, and an order of charges or orbitals that would open a gap can be missed."]}, "run_times": {"this_property": ["Our DFT code, r²SCAN+U+rVV10 single point with Bader charges (9 atoms, 8×8×8 k-mesh, spin-polarised): 37 s on 16 vCPUs (Intel Xeon)."]}}